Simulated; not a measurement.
{"molecule": "MgH2", "what": "The cross section and rate for the ionisation of magnesium dihydride by electrons, with its polarisability, in the gas", "formula": "H2Mg", "about": "Each species is calculated as one molecule in vacuum, in its lowest form found. Molecules are chosen to fill series, and some have never been made.", "series": ["The ions of MH2, in the gas", "The ions of MgHX, in the gas", "The ions of MgX2, in the gas", "The ions of MgCp₂₋ₙHₙ, in the gas", "The ions of MgH₂₋ₙEtₙ, in the gas", "The ions of MgH₂₋ₙ(iPr)ₙ, in the gas", "The ions of MgH₂₋ₙ(tBu)ₙ, in the gas", "The ions of MgH₂₋ₙ(vinyl)ₙ, in the gas", "The ions of MgH₂₋ₙClₙ, in the gas", "The ions of MgH₂₋ₙ(NH2)ₙ, in the gas", "The ions of MgH₂₋ₙ(NHMe)ₙ, in the gas", "The ions of MgH₂₋ₙ(NMe2)ₙ, in the gas", "The ions of MgH₂₋ₙ(NEtMe)ₙ, in the gas", "The ions of MgH₂₋ₙ(OH)ₙ, in the gas", "The ions of MgH₂₋ₙ(OMe)ₙ, in the gas", "The ions of MgH₂₋ₙ(OEt)ₙ, in the gas", "The ions of MgH₂₋ₙ(OiPr)ₙ, in the gas"], "method": {"structure": "The lowest form found of the neutral, a singlet, from starts that the learned potential OrbMol-v2 proposed. It was relaxed in ωB97X-D3(BJ), in PySCF.", "cross_section": "The binary-encounter-Bethe (BEB) model of Kim and Rudd (Phys. Rev. A 50, 3954), a formula with no fitted constant, on the binding and kinetic energies of Hartree–Fock orbitals from PySCF 2.15.1. Those are in def2-TZVP. The level with the largest share (98%) of the orbital that ωB97X-D3(BJ)'s ion lacks is moved to ωB97M-V's vertical ionisation energy, as is any that lies above that, and the others keep Hartree–Fock's energies, which are often too deep. The rates depend strongly on those levels, so they're rougher than the peak. It's the total over all the ions that a collision gives, but leaves out excitation followed by autoionisation. Orbitals of like energies are listed together. Atoms beyond Ne have that basis uncontracted, and SBKJC core potentials, after Huo and Kim (Chem. Phys. Lett. 319, 576). Ionisation from those cores is left out.", "on_G₀W₀'s_levels": "The same sum, on ωB97X-D3(BJ)'s orbitals in that basis, with their binding energies from PySCF's G₀W₀ (density-fitted, by analytic continuation), and with no level moved. Each estimates a band of the photoelectron spectrum, without spin–orbit coupling, though beyond about 20 eV a real band often breaks up into satellites. Levels that DFT puts deeper than 40 eV only keep DFT's energies, and are marked so. A level's make-up is Löwdin's, in the free atoms' orbitals.", "dipole_and_polarisability": "ωB97M-V without its VV10 term, in PySCF, with all electrons in x2c-TZVPPall and diffuse functions. The polarisability is the electronic part alone, from the dipole in small static fields."}, "checks_against_measurements": ["On 13 measured peak cross sections of main-group molecules (etchants, CO2 and halides of Si, Ga, Ge and Sn), BEB on Hartree–Fock's levels is off by a mean of 1.54 Å² (20.6%), and it misses the limits that were set beforehand (20% in values, 50% in their differences, and 85% of those with the right sign). Its mean signed error is -9.8%, and its largest is 3.71 Å². Its differences between related molecules are 38% off, and 10 of the 11 that are clearly not zero have the right sign. On those 13, BEB on G₀W₀'s levels is off by 22.7%, and misses the limits too. On 7 more (alcohols, oxides of nitrogen and C2H2), which are too few to judge, the two are off by 12.5% and 20.6%, or 16.1% and 19.5% with a rough value for SiMe4.", "The rates, and the cross sections away from the peak, aren't checked.", "On 240 measured photoelectron bands up to 20 eV, of 50 small closed-shell molecules with no metal (matched in order), G₀W₀ is off by a mean of 0.24 eV (1.6%) and at most 1.0 eV, which passes the limit of 3% that was set beforehand. On 58 measured first bands of closed shells, many with heavy atoms, G₀W₀ is off by a mean of 0.15 eV (1.3%) and at most 0.5 eV, which passes the limit of 3% that was set beforehand. Radicals' aren't checked.", "On 16 measured polarisabilities (of hydrides, halides, three metallocenes and OsO4), ωB97M-V is off by a mean of 0.31 Å³ (3.6%), which passes the limit of 6% that was set beforehand, as do its trends. It had no case like this one, so this counts as unchecked."], "vertical_ionisation_energy_eV": {"ωB97M-V": 9.84, "PBE0-D3(BJ)": 9.57, "r²SCAN-D4": 9.45, "B2GP-PLYP-D3(BJ)": 9.67, "CCSD(T)": 9.82}, "Hartree–Fock_orbitals_[binding_eV,kinetic_eV,electrons]": [[10.1, 10.6, 2, "moved to the ionisation energy"], [11.6, 8.3, 2]], "BEB_cross_section_Å²": {"10 eV": 0.0367, "12 eV": 0.572, "15 eV": 1.66, "20 eV": 2.92, "30 eV": 4.05, "50 eV": 4.39, "70 eV": 4.14, "100 eV": 3.65, "200 eV": 2.52, "500 eV": 1.33, "1000 eV": 0.772}, "its_peak": {"eV": 46, "Å²": 4.4}, "BEB_rate_coefficient_for_Maxwellian_electrons_m³_per_s": {"kT = 2 eV": {"value": 2.8e-16, "with_the_methods'_highest_and_lowest_ionisation_energies": [2.8e-16, 3.4e-16]}, "kT = 3 eV": {"value": 2e-15, "with_the_methods'_highest_and_lowest_ionisation_energies": [2e-15, 2.3e-15]}, "kT = 5 eV": {"value": 1.1e-14, "with_the_methods'_highest_and_lowest_ionisation_energies": [1.1e-14, 1.2e-14]}, "kT = 10 eV": {"value": 4.4e-14, "with_the_methods'_highest_and_lowest_ionisation_energies": [4.4e-14, 4.7e-14]}}, "on_G₀W₀'s_levels": {"G₀W₀_levels_[binding_eV,kinetic_eV,electrons,make-up]": [[9.9, 10.9, 2, "96% H 1s"], [11.3, 8.2, 2, "61% H 1s, 39% Mg 3s"]], "BEB_cross_section_Å²": {"10 eV": 0.0194, "12 eV": 0.59, "15 eV": 1.69, "20 eV": 2.96, "30 eV": 4.1, "50 eV": 4.43, "70 eV": 4.17, "100 eV": 3.68, "200 eV": 2.54, "500 eV": 1.34, "1000 eV": 0.778}, "its_peak": {"eV": 46, "Å²": 4.45}, "BEB_rate_coefficient_for_Maxwellian_electrons_m³_per_s": {"kT = 2 eV": 2.8e-16, "kT = 3 eV": 2e-15, "kT = 5 eV": 1.1e-14, "kT = 10 eV": 4.4e-14}, "agreement": "Its first level, at 9.91 eV, is 1% above ωB97M-V's vertical ionisation energy. Its peak is 1% above that on Hartree–Fock's levels, and its rate at kT = 3 eV is 1% above theirs."}, "in_ωB97M-V": {"dipole_moment_D": 0.0, "mean_polarisability_Å³": 5.13}, "atoms_in_ωB97X-D3(BJ)_Å": "Mg 0.000 0.000 0.000; H -1.458 0.300 0.828; H 1.458 -0.300 -0.827", "run_times": ["ωB97X-D3(BJ) relaxations of a neutral species, with its vibrations, and its single points in four functionals and with spin–orbit coupling, and its ions at that structure, its Hartree–Fock orbitals and its dipole in small fields, in PySCF (3 atoms): 22 s on 4 vCPUs (AMD EPYC).", "ωB97X-D3(BJ) single points of a neutral and its cation, with the neutral's Hartree–Fock orbitals and G0W0 levels, in PySCF (3 atoms): 7 s on 4 vCPUs (AMD EPYC)."]}